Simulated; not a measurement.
{"formula": "BaZn2Ti2O7", "space_group": "Imm2", "property": "piezoelectric response", "method": {"name": "r²SCAN, from the Berry phases and stresses of strained cells, the Born charges and the vibrations at Γ, at 0 K", "program": "dft", "known_error": "In our tests of r²SCAN on three crystals like wurtzite, d₃₃ was 2 to 20% from the measured one, and a soft crystal's coefficients, or those whose electrons' and atoms' parts largely cancel, can be much further off."}, "notes": ["The coefficients are the independent ones of one domain, in Voigt's notation, with x along a and y in the plane of a and b. e is for a held strain, and d for a free crystal. Both change sign in the inverted crystal.", "The remaining notes are on the crystal's structure and ground state.", "The gap in r²SCAN is typically 20 to 30% too narrow, by our tests."], "values": {"largest_longitudinal_e_C_per_m2": 1.53, "largest_longitudinal_d_pC_per_N": 40.7, "largest_shear_d_pC_per_N": 47.0, "size_of_hydrostatic_d_pC_per_N": 18.8, "largest_longitudinal_g_mV_m_per_N": 253, "largest_thickness_coupling_k2_percent": 20.2, "largest_shear_thickness_coupling_k2_percent": 16.8, "largest_clamped_film_e31f_C_per_m2": 1.61, "largest_harvesting_figure_GPa": 19.0, "e_C_per_m2": {"e15": 0.96, "e24": 0.72, "e31": -0.19, "e32": 0.09, "e33": 1.53}, "d_pC_per_N": {"d15": 17.3, "d24": 12.8, "d31": 1.4, "d32": -23.3, "d33": 40.7}, "elastic_constants_GPa": {"C11": 208, "C12": 161, "C13": 80.2, "C22": 177, "C23": 98.1, "C33": 90.9, "C44": 56.1, "C55": 55.7, "C66": 88.3}}, "structure": {"cell": {"a": 3.765, "b": 16.279, "c": 4.946}, "sites": [["Ba", "2a", 0, 0, 0], ["Zn", "4d", 0, 0.2658, 0.4761], ["Ti", "4d", 0, 0.3856, 0.9916], ["O", "2b", 0, 0.5, 0.8976], ["O", "4d", 0, 0.1189, 0.4083], ["O", "4d", 0, 0.2683, 0.8793], ["O", "4d", 0, 0.3842, 0.352]], "relaxed_in": "r²SCAN", "starting_structure": "a calculated one from the Alexandria database"}, "ground_state": {"method": "r²SCAN", "program": "dft", "energy_above_hull_meV_per_atom": 59, "magnetic_order": "none"}, "notes_on_the_results": {"notes": ["The longitudinal e is largest in size along c, at +1.53 C/m². Of that, −0.82 comes from the electrons with the atoms held, and +2.35 from the atoms' shifts.", "A plate's most nearly longitudinal thickness vibration has a coupling k² of up to 20.2%, with the plate's normal along c. Along it, the static permittivity with the cell held is 11.4, and the stiffness against stretching is 91 GPa. A shear thickness vibration's k² is up to 16.8%, with the normal along (x, y, z) = (0.00, 0.59, 0.81). Its motion is along (x, y, z) = (0.00, −0.69, 0.73), with an e of 0.64 C/m² in size and a stiffness at zero field of 14.6 GPa. The static permittivity along that normal is 15.7.", "In a film that its substrate holds in the plane, the transverse coefficient e₃₁,f, which is the charge on its faces for a stretch in the plane, is up to 1.61 C/m² in size, with the film's normal along (x, y, z) = (0.21, 0.27, 0.94). With that normal, e₃₁,f is −1.61 C/m² for a stretch along (x, y, z) = (−0.58, 0.81, −0.10), against −1.14 for one across that. Of the −1.61, +1.30 comes from the electrons with the atoms held, and −2.91 from the atoms' shifts. The harvesting figure e₃₁,f²/ε is up to 19.0 GPa, with the normal along c, where e₃₁,f is 1.55 C/m² in size and the film's relative permittivity is 14.3.", "In size, the largest longitudinal d is 40.7 pC/N, along c. The largest voltage coefficient g of a plate with electrodes on its faces, which is d over the free crystal's permittivity, both along its normal, is 253 mV m/N, along c. The largest shear coefficient of any cut is 47.0 pC/N in size, with the field along (x, y, z) = (0.00, 0.61, 0.79), and the shear in a plane that contains the field. The hydrostatic coefficient, which is the polarisation that an equal pressure on all sides gives, is 18.8 pC/N in size. For a field along the polar axis, in whichever sense gives the larger result, the least of the three principal strain coefficients is −23.3 pC/N."]}, "run_times": {"this_property": ["r²SCAN DFPT Γ-point phonons, permittivity and Born charges with their ground state (12 atoms, 64 k-points, further k-points of its own for the field's response): 17 s on 16 vCPUs (AMD EPYC).", "r²SCAN single point with Berry-phase polarisation (12 atoms, 7×7×7 k-mesh): 13 s on 4 vCPUs (AMD EPYC).", "r²SCAN single point with Berry-phase polarisation, 6 runs (12 atoms, 7×7×7 k-mesh): 8 to 12 s each on 16 vCPUs (AMD EPYC), summing to 52 s.", "Together these used 19 vCPU-minutes."]}}